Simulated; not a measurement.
{"step": "CH2C(O)CHCCHCH* + O* → CH2C(O)CHCCHC* + OH*", "face": "Rh(111)", "about": "Part of a network of reactions for the thermal atomic layer deposition of Rh on itself. The slab was cut from the crystal at rev-vdW-DF2's lattice (a = 3.811 Å), and is 6.6 Å thick, with its lowest 50% of atoms held. In rev-vdW-DF2's tests of this slab with Cl, CO and an adatom, a finer k-mesh than the energies' moved an energy of adsorption by up to 0.01 eV (0.6%), a wider cell (where the site was the same) by 0.04 eV (2.1%), and more held layers by 0.06 eV (3.0%), where the percentages are of those energies' mean size. The clean slab has no moment in rev-vdW-DF2, but r²SCAN+rVV10 has a magnetic state that is 3 meV an atom lower, which isn't used.", "method": "Plane-wave PAW DFT in our DFT code. rev-vdW-DF2 made the structures and vibrations, from starts that learned potentials proposed, and r²SCAN+rVV10, optB88-vdW and RPBE are single points on those structures. optB88-vdW is close kin to rev-vdW-DF2, so their agreement shows little, and RPBE has no dispersion, so it binds large fragments too weakly. A star marks what is adsorbed. Each fragment is alone in its cell on a clean face, where a film that grows is crowded and rough. Energies are electronic, with no zero-point energy unless they say so. The slab is Rh64, with its lowest 32 atoms held, in a cell of 1.01 nm² by 22.5 Å, with a dipole correction. Its k-mesh is 2×2 shifted for structures and 3×3 shifted for energies, which are extrapolated from a Gaussian smearing of 0.2 eV. Each energy had a search for lower electronic states. rev-vdW-DF2's also tested for a magnet, and the other methods have spin only where it found one. Wavenumbers are with the slab held still, so by the reduced mass the stretch of a bond to one of its atoms is too low, by up to about half where that atom is much the lighter. Reactants and products are each at their lowest found, and apart, from runs that aren't among those timed here. Atoms count as bonded within 1.22 times the sum of their covalent radii plus 0.1 Å, and hollows of different stacking aren't told apart.", "search": "The learned potential PET-MAD began 18 scans and 40 guesses with the bonds half made, and refined the lowest, which it also tried at 24 other places. Another learned potential climbed from 32 copies of the lowest tops. DFT tried 2 of the lowest paths, and a lower one may exist. Moves between sites and conformers are taken to be faster than the step. One calculator jumped between all these structures, which is the likely cause of any warning on its trajectory's energy.", "known_errors": ["Against 15 barriers of small molecules on Ru, Rh, Ir and NiAl, derived from measurements (three are those of functionals that match molecular beams, one of them RPBE), the mean absolute error was 0.41 eV (46% of the mean size) in rev-vdW-DF2, 0.50 (55%) in r²SCAN+rVV10, 0.35 (39%) in optB88-vdW and 0.16 (18%) in RPBE. On average rev-vdW-DF2 put the 7 from the gas 0.56 eV (77%) too low, the 5 splittings on the surface 0.29 eV (31%) too low and the 3 recombinations 0.28 eV (22%) too high. In rev-vdW-DF2, 29 differences between them of over 0.2 eV (0.87 on average) were 58% off, and 86% had the right sign. So rev-vdW-DF2 missed our pass mark (0.2 eV and 25%, with differences under 50% off and 85% right in sign). RPBE met it. Trends between faces are barely tested. No measured case had a halogen, a precursor or a large ligand, or was on Mo or a silicide.", "A random 162 steps were searched again on PET-MAD alone, about three times as hard and from another seed. In rev-vdW-DF2 its top was over 0.1 eV lower (about 14% of a typical barrier) in 24, and that much higher in 11. Only 10 of the lower ones were converged saddles that lead to the products, and those were at most 0.5 eV lower.", "As a test of the program alone, VASP made r²SCAN+rVV10 single points on the same structures for 1099 steps of smaller fragments without spin. Its barriers differed from our DFT code's by a mean 0.004 eV (0.6% of their mean size), and by at most 0.03."], "outcome": "The top is a saddle that was converged on DFT's forces, with a negative curvature along its mode. DFT relaxations from its two sides gave the structures before and after it. Those could stop at 0.05 eV/Å, so either may be a shelf and no true minimum.", "top_above_the_reactants_eV": {"rev-vdW-DF2": 1.52, "r²SCAN+rVV10": 1.62, "optB88-vdW": 1.59, "RPBE": 1.6, "range": "0.10 eV, 6% of their mean size (0.10 eV without RPBE)"}, "reaction_energy_eV": {"rev-vdW-DF2": 0.32, "r²SCAN+rVV10": 0.27, "optB88-vdW": 0.36, "RPBE": 0.37, "range": "0.10 eV, 30% of their mean size (0.09 eV without RPBE)", "signs": "agree"}, "rates": {"about": "By transition-state theory, at kT/h over the highest in free energy of the top and the two sides, with no tunnelling, diffusion or count of equivalent paths. Where two fragments meet, a constant is per site, and is to be multiplied by both coverages. The adsorbate's atoms vibrate harmonically on a rigid slab, with imaginary modes and those under 50 cm⁻¹ raised to that, which understates the entropy of what is loosely bound.", "°C": [200, 300, 400], "forward": {"rev-vdW-DF2_zero_point_change_to_the_top_eV": -0.16, "rev-vdW-DF2_prefactor_over_the_top_at_300_°C_per_s": "9.0e+12", "log10_rate_constant_per_s": {"rev-vdW-DF2": [-1.6, 1.0, 2.8], "r²SCAN+rVV10": [-2.7, 0.1, 2.1], "optB88-vdW": [-2.3, 0.4, 2.4], "RPBE": [-2.5, 0.3, 2.2], "range": [1.1, 0.9, 0.7], "range_without_RPBE": [1.1, 0.9, 0.7]}}, "backward": {"rev-vdW-DF2_zero_point_change_to_the_top_eV": -0.14, "rev-vdW-DF2_prefactor_over_the_top_at_300_°C_per_s": "5.4e+12", "log10_rate_constant_per_s": {"rev-vdW-DF2": [1.4, 3.4, 4.8], "r²SCAN+rVV10": [-0.2, 2.1, 3.7], "optB88-vdW": [1.1, 3.2, 4.6], "RPBE": [1.1, 3.1, 4.6], "range": [1.6, 1.3, 1.1], "range_without_RPBE": [1.6, 1.3, 1.1]}}}, "in_rev-vdW-DF2": {"apart": {"CH2C(O)CHCCHCH*": "C to 3 Rh (×2); C to 1 Rh (×4); O to 1 Rh", "O*": "O to 3 Rh", "CH2C(O)CHCCHC*": "C to 3 Rh (×2); C to 1 Rh (×4); O to 1 Rh", "OH*": "O to 3 Rh"}, "along_the_path": {"before": {"eV_against_the_top_on_the_structures_mesh": -1.24, "parting_C1–H2_Å": 1.1, "forming_H2–O13_Å": 2.28, "bonded": "C to 3 Rh (×2); C to 1 Rh (×4); O to 1 Rh; O to 3 Rh"}, "top": {"eV_against_the_top_on_the_structures_mesh": 0.0, "parting_C1–H2_Å": 1.45, "forming_H2–O13_Å": 1.24, "bonded": "C to 3 Rh (×2); C to 1 Rh (×4); O to 1 Rh; O to 3 Rh"}, "after": {"eV_against_the_top_on_the_structures_mesh": -0.99, "parting_C1–H2_Å": 2.87, "forming_H2–O13_Å": 0.98, "bonded": "C to 3 Rh (×2); C to 1 Rh (×4); O to 1 Rh; O to 2 Rh"}}, "at_the_top": {"bonds_to_the_slab_Å": {"C1–Rh(s)": [1.95, 2.21, 2.24], "C3–Rh(s)": [2.18], "C5–Rh(s)": [2.07, 2.22, 2.52], "C6–Rh(s)": [2.11], "C8–Rh(s)": [2.46], "C9–Rh(s)": [2.15], "O12–Rh(s)": [2.06], "O13–Rh(s)": [2.03, 2.16, 2.27]}, "own_bonds_Å": {"C1–C3": 1.43, "C3–C5": 1.44, "C5–C6": 1.47, "C6–C8": 1.47, "C8–C9": 1.46, "C8–O12": 1.31, "H2–O13": 1.24}, "bader_charge_e": -1.44, "bader_charges_e": {"C1": -0.42, "C3": -0.04, "C5": -0.19, "C6": -0.1, "C8": 0.66, "C9": -0.11, "O12": -1.04, "O13": -0.87}, "work_function_eV": {"clean": 5.43, "with_it": 4.96}, "d_band_centre_of_the_bonded_atoms_when_clean_eV": -1.77, "largest_move_of_a_slab_atom_Å": 0.18, "wavenumbers_cm-1": "1674i 127 152 190 253 280 295 317 343 380 401 419 440 445 477 531 552 626 680 701 778 839 869 938 940 970 989 1137 1143 1193 1253 1268 1319 1326 1399 2978 3017 3030 3060", "structure_Å": "C1 0.00 0.00 1.47; H2 -1.39 0.01 1.87; C3 1.16 0.50 2.14; H4 1.08 1.26 2.93; C5 2.47 0.10 1.69; C6 3.71 0.78 2.07; H7 4.51 0.20 2.54; C8 3.84 2.25 2.12; C9 5.16 2.89 2.21; H10 5.97 2.25 2.57; H11 5.12 3.88 2.69; O12 2.78 3.02 2.07; O13 -2.58 0.05 1.51; Rh(s) 0.01 -1.35 0.06; Rh(s) -1.33 1.09 0.09; Rh(s) 1.35 1.07 0.04; Rh(s) 4.11 1.01 0.01; Rh(s) 2.72 -1.29 0.18; Rh(s) 5.44 3.35 0.13; Rh(s) 2.70 3.39 0.04; Rh(s) -2.71 -1.35 0.05; Rh(s) -4.00 1.02 0.03"}}, "run_times": ["a search for a fragment's poses with the learned potential PET-MAD (76 atoms): 484 s on 16 vCPUs (AMD EPYC).", "a search for a step's saddles with the learned potential PET-MAD (77 atoms): 2,519 s on 16 vCPUs (Intel Xeon).", "rev-vdW-DF2 search for a saddle and its ends in our DFT code, with the learned potential PET-MAD choosing the steps (77 atoms): 670 s on 16 vCPUs (Intel Xeon).", "rev-vdW-DF2 relaxation of a slab in our DFT code (64 atoms): 27 s on 16 vCPUs (AMD EPYC).", "rev-vdW-DF2 single point on a slab in our DFT code, with a search for lower electronic states, 3 runs (64 to 77 atoms): 21 to 546 s each on 16 vCPUs (AMD EPYC, Intel Xeon).", "r²SCAN+rVV10 single point on a slab in our DFT code, with a search for lower electronic states, 2 runs (64 to 77 atoms): 103 to 126 s each on 16 vCPUs (AMD EPYC).", "optB88-vdW single point on a slab in our DFT code, with a search for lower electronic states, 2 runs (64 to 77 atoms): 43 to 53 s each on 16 vCPUs (AMD EPYC).", "RPBE single point on a slab in our DFT code, with a search for lower electronic states, 2 runs (64 to 77 atoms): 26 to 342 s each on 16 vCPUs (AMD EPYC, Intel Xeon).", "searches for saddles and their ends with a learned potential, and not DFT (77 atoms): 5 s on one shared H100.", "rev-vdW-DF2 force constants of an adsorbate by finite differences in our DFT code, 3 runs (77 atoms): 304 to 680 s each on 16 vCPUs (AMD EPYC)."]}